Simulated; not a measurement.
{"formula": "SrMgBi2", "space_group": "P4/nmm", "property": "Bader charges", "method": {"name": "r²SCAN+rVV10, with Bader's analysis of the density", "program": "our DFT code", "known_error": "In our tests on over 100 crystals, our DFT code's and VASP's mean charges of an element differed by 0.01 e in the median, and by about 0.3 e at most, in perchlorates, where our DFT code's match a calculation with all the electrons."}, "notes": ["Sites are numbered by element in the order of the structure's list, and are given only where an element's atoms differ by 0.05 e or more.", "A Bader charge is not an oxidation state: in a salt it's usually smaller, and in an alloy it also counts how the atoms share the space.", "Our own script averages the atoms' charges, and gives any maximum of the density on a bond between two like atoms of a non-metal or metalloid to those atoms.", "Electrons between the atoms, as in an electride, count as an atom's unless the density has a maximum there.", "The values leave out spin–orbit coupling."], "structure": {"origin_choice": 2, "cell": {"a": 4.599, "c": 11.947}, "sites": [["Sr", "2c", 0.25, 0.25, 0.2775], ["Mg", "2a", 0.75, 0.25, 0], ["Bi", "2b", 0.75, 0.25, 0.5], ["Bi", "2c", 0.25, 0.25, 0.8438]], "relaxed_in": "r²SCAN+rVV10", "starting_structure": "a calculated one from the Alexandria database"}, "values": {"mean_charges_e": {"Sr": 1.39, "Mg": 1.5, "Bi": -1.45}, "charges_of_unlike_sites_e": {"Bi1": -0.65, "Bi2": -2.24}, "mean_basin_volumes_Å3": {"Sr": 21.5, "Mg": 7.9, "Bi": 48.5}}, "ground_state": {"method": "r²SCAN+rVV10", "program": "our DFT code", "energy_above_hull_meV_per_atom": 11, "magnetic_order": "none"}, "notes_on_the_results": {"notes": ["The remaining notes are on the crystal's structure and ground state.", "Spin–orbit coupling takes the ground state's density of states at the Fermi level from 0.23 to 0.31 per eV per atom."]}, "run_times": {"this_property": ["Our DFT code, r²SCAN+rVV10 single point with Bader charges (8 atoms, 384 k-points): 23 s on 4 vCPUs (AMD EPYC)."]}}